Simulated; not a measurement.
{"conductor": "CuAl2 (θ phase)", "boundary": "(112)[1-10] symmetric tilt boundary", "disorientation_deg": 59, "guest": "Ag in place of Al", "series": ["The resistance that guests add to the (112)[1-10] symmetric tilt boundary of CuAl2 (θ phase)", "The resistance that Ag adds to conductors' grain boundaries"], "method": "Landauer transmission at zero bias between two semi-infinite perfect crystals, from plane-wave PAW DFT in our DFT code, in r²SCAN, PBEsol and LAK (the meta-GGA of Lebeda, Aschebrock and Kümmel), all on one structure. The junction's potential comes from a slab of 275 atoms, with about 15 Å or more of each crystal, k-points that span 38 Å or more, a Gaussian smearing of 0.1 eV and no search for lower electronic states. Each crystal's potential comes from a bulk run of its own. The plane waves fade out smoothly around 450 eV in r²SCAN, 360 eV in PBEsol and 570 eV in LAK. The conductance per area, G, is averaged over the electrons' energies at 300 K, with the atoms at rest, and is summed over 576 inequivalent k-points in r²SCAN, which the program refined. With G₁ and G₂ the perfect crystals' ballistic conductances, the specific resistance is 1/G − (1/G₁ + 1/G₂)/2, a formula that takes the arriving electrons' directions to be randomised. 1 fΩ m² is 10⁻¹⁵ Ω m². Those sizes and methods are of the cell with 1.21 guests per nm². The clean boundary has the same cutoffs, in its own repeat.", "structure_found_by": "The clean boundary is flat, ordered and at 0 K. 14,672 trials on interatomic potentials, ranked by the learned potential PET-MAD, proposed its forms, at the crystal's own composition. r²SCAN relaxed the best in a periodic bicrystal, whose boundaries are about 12 Å apart, and this is the lowest that ended soundly, or the simplest that ties with it. It was then set between two perfect crystals at r²SCAN's lattice, which were held at the offset of that bicrystal's grains, and r²SCAN relaxed the 18 Å between them again, in a slab with about 7 Å or more of each. At 1.21 guests per nm², a learned potential proposed the guest's sites, r²SCAN relaxed 13 of them, and the lowest sound one was taken. Every cell was relaxed as a bicrystal with guests at one of its two boundaries, whose grains could part and slide, and then between perfect crystals as the clean one was. The guests are an ordered array, and not a random one. The dilute guest had no moment over 0.1 μB, so no cell has spin.", "tests": "On 15 ordered grain boundaries in 11 conductors, 25 Å of each crystal in the slab changed the resistance by at most 0.5%. Relaxing a region about 10 Å thicker around each of those boundaries changed its resistance by at most 2%. As a second code, SIESTA with TBtrans repeated 200 of our smaller ordered boundaries in PBEsol, on the same structures and by the same formula. Of those, 95 had a guest, and 183 were drawn at random. It gave no result on 2 more. Our DFT code's whole resistance differed from SIESTA's by a median 1.3%, and by at most 20%. In seven null tests, in which the guest was the host's own atom in a shaken supercell, the resistance came within 1.5% of the clean boundary's, and our margin for a real change is twice that. Without the refined run, what the guests add in the main method moved by a median 0.2% of the clean boundary's resistance, and by at most 3%, in 51 cells of 19 cases. A null test at copper's coherent twin was then 3.6% off, so without that run the margin is 7% at a boundary that reflects under a tenth.", "lab_check": "We found no usable measurement of what a known amount of an impurity adds to a boundary's resistance. On elemental metals' clean boundaries this method missed its lab check, as in earlier studies, since real polycrystals resisted up to several times as much.", "doubts": ["Some of these results are doubtful; see the notes after them."], "the_dilute_site": {"about": "In r²SCAN, PBEsol and RPBE, on r²SCAN's structures, scaled to each method's lattice, at a fixed length and at 0 K. A negative energy favours the boundary over the guest's lowest such site in the bulk. In 20 tests, twice the area moved such an energy by about 0.04 eV on average (3 to 6% of the mean size), and by 0.2 eV at most. The lab check above isn't of these energies.", "sort": "in place of Al", "distance_from_the_boundary's_plane_A": 0.76, "segregation_energy_eV": {"r²SCAN": -0.56, "PBEsol": -0.56, "RPBE": -0.54}}, "by_coverage": [{"guests_per_nm2": 1.21, "guests'_spacing_along_their_rows_and_between_those_A": [9.8, 8.5], "doubts": ["Some of these results are doubtful; see the notes after them."], "results": {"r²SCAN": {"specific_resistance_fOhm_m2": 0.61, "conductance_per_fOhm_m2": 0.6188, "perfect_crystal's_ballistic_conductance_per_fOhm_m2": 0.994, "percent_of_channels_reflected": 37.7, "program's_estimate_of_the_k_sum's_error_in_the_conductance_percent": 0.8}, "PBEsol": {"specific_resistance_fOhm_m2": 0.531, "conductance_per_fOhm_m2": 0.6646, "perfect_crystal's_ballistic_conductance_per_fOhm_m2": 1.03, "percent_of_channels_reflected": 35.3, "program's_estimate_of_the_k_sum's_error_in_the_conductance_percent": 0.8}, "LAK": {"specific_resistance_fOhm_m2": 0.637, "conductance_per_fOhm_m2": 0.6011, "perfect_crystal's_ballistic_conductance_per_fOhm_m2": 0.974, "percent_of_channels_reflected": 38.3, "program's_estimate_of_the_k_sum's_error_in_the_conductance_percent": 0.8}}, "clean_boundary's_specific_resistance_fOhm_m2": {"r²SCAN": 0.588, "PBEsol": 0.516, "LAK": 0.612}, "added_resistance_fOhm_m2": {"r²SCAN": 0.022, "PBEsol": 0.015, "LAK": 0.024}, "added_as_percent_of_the_clean": {"r²SCAN": 4, "PBEsol": 3, "LAK": 4}, "agreement": "The change is within our margin of 3% in some of the methods.", "in_r²SCAN": {"guest's_neighbours_within_1.25_times_its_shortest_bonds_A": {"Cu": [2.67, 2.77, 2.79, 2.91, 3.08], "Al": [2.7, 2.72, 2.82, 2.85, 2.95, 2.98, 3.06, 3.31, 3.31, 3.32]}, "widening_over_the_clean_boundary_A": 0.0, "grains'_slide_from_the_start_A": 0.01, "largest_change_in_a_distance_under_3.5_A_from_the_start_A": 0.03, "guest's_Bader_charge_e": "left out, as the program doubted its basins"}, "notes_on_the_results": {"doubts": ["In r²SCAN and PBEsol and LAK this cell or the clean one lacks the second, refined self-consistent run, so their difference is less sure."]}}], "the_boundary": {"about": "In r²SCAN, for the clean boundary in the periodic bicrystal. A bond joins unlike atoms within 3.2 Å. An atom is disturbed if its neighbours lie, as a root mean square, over a tenth of the shortest bond from their places in either grain. So small an energy is sensitive to the k-points. ", "lattice_constants_A": [6.001, 6.001, 4.8], "energy_J_m2": 0.232, "excess_volume_A3_per_A2": 0.06, "repeat's_area_A2": 82.8, "the_boundary's_plane_is": "no mirror or glide plane", "disturbed_atoms_per_nm2": 41.1, "net_bonds_missing_per_nm2": -7.3, "shortest_distances_A": {"bicrystal": {"Al–Al": 2.61, "Al–Cu": 2.39, "Cu–Cu": 2.39}, "bulk": {"Al–Al": 2.7, "Al–Cu": 2.56, "Cu–Cu": 2.4}}}, "structure_at_1.21_guests_per_nm2": {"guest's_place_among_the_atoms_between_counted_from_0": 55, "repeat_in_the_plane_A": [[8.4873, 4.8752, 0.0], [0.0, 9.7504, 0.0]], "lower_crystal": {"fills_the_heights_below_A": 3.461, "vectors_A": [[0.0, 4.8752, 0.0], [-8.4873, 0.0, 0.0], [4.2436, -1.1814, 2.089]], "atoms_A": [["Cu", 3.226, 4.838, 5.882], ["Cu", 3.226, 3.657, 7.971], ["Al", 1.104, 8.452, 6.548], ["Al", 5.348, 4.918, 7.306], ["Al", 3.996, 7.276, 5.882], ["Al", 2.456, 6.095, 7.971]]}, "atoms_between_A": [["Cu", 3.225, 10.897, 3.787], ["Al", 2.46, 3.584, 3.787], ["Cu", 3.228, 6.019, 3.794], ["Al", 2.46, 8.457, 3.787], ["Cu", 7.47, 10.903, 3.778], ["Al", 8.241, 13.34, 3.773], ["Cu", 7.475, 6.03, 3.777], ["Al", 8.244, 8.468, 3.771], ["Al", 5.349, 4.767, 4.448], ["Al", 5.346, 9.644, 4.445], ["Al", 1.109, 6.112, 5.205], ["Al", 1.11, 1.238, 5.211], ["Cu", 7.465, 9.736, 5.855], ["Al", 6.697, 12.177, 5.861], ["Cu", 7.471, 4.86, 5.851], ["Al", 6.702, 7.293, 5.857], ["Cu", 3.229, 4.838, 5.891], ["Al", 3.994, 7.279, 5.885], ["Cu", 3.229, 9.72, 5.88], ["Al", 3.99, 2.401, 5.886], ["Al", 1.106, 8.463, 6.5], ["Al", 1.102, 3.593, 6.508], ["Al", 5.347, 4.934, 7.285], ["Al", 5.341, 9.816, 7.293], ["Al", 8.292, 11.046, 7.902], ["Al", 8.262, 6.154, 7.931], ["Cu", 7.478, 8.542, 7.925], ["Cu", 7.476, 13.425, 7.934], ["Al", 2.44, 10.978, 7.968], ["Al", 2.463, 6.098, 7.98], ["Cu", 3.226, 8.515, 7.975], ["Cu", 3.216, 3.646, 7.987], ["Al", 5.342, 7.263, 8.606], ["Al", 5.346, 12.163, 8.628], ["Al", 1.106, 8.712, 9.301], ["Al", 1.081, 3.713, 9.334], ["Al", 6.77, 9.911, 9.819], ["Al", 6.74, 4.978, 9.873], ["Al", 3.95, 9.736, 10.002], ["Al", 3.858, 4.814, 10.091], ["Cu", 3.204, 2.387, 10.114], ["Cu", 3.21, 7.298, 10.12], ["Cu", 7.391, 7.391, 10.132], ["Cu", 7.426, 12.314, 10.174], ["Al", 1.051, 6.151, 10.691], ["Al", 1.111, 1.417, 11.019], ["Al", 5.26, 11.627, 11.4], ["Al", 5.357, 6.622, 11.413], ["Al", 0.251, 8.776, 11.849], ["Al", 8.445, 8.761, 11.864], ["Cu", 5.869, 9.085, 11.894], ["Cu", 6.327, 4.139, 12.14], ["Cu", 3.065, 5.995, 12.276], ["Al", 3.248, 8.439, 12.309], ["Al", 3.073, 3.32, 12.362], ["Ag", 7.502, 11.125, 12.825], ["Al", 7.434, 6.18, 13.227], ["Cu", 1.024, 2.559, 13.634], ["Cu", 1.245, 7.46, 13.65], ["Cu", 5.263, 7.473, 13.718], ["Cu", 5.18, 12.371, 13.731], ["Al", 1.814, 9.987, 13.883], ["Al", 1.606, 5.018, 13.898], ["Al", 4.647, 5.046, 13.891], ["Al", 4.573, 10.018, 13.902], ["Al", 7.355, 8.82, 14.452], ["Al", 7.416, 13.438, 14.479], ["Al", 3.116, 2.531, 15.158], ["Al", 3.193, 7.367, 15.199], ["Cu", 1.046, 8.627, 15.848], ["Al", 0.237, 1.338, 15.87], ["Cu", 0.99, 3.749, 15.877], ["Al", 0.245, 6.248, 15.896], ["Cu", 5.274, 8.669, 15.88], ["Al", 6.042, 6.25, 15.906], ["Cu", 5.263, 3.764, 15.907], ["Al", 6.054, 11.134, 15.916], ["Al", 3.141, 9.941, 16.546], ["Al", 3.135, 5.052, 16.546], ["Al", 7.396, 13.448, 17.308], ["Al", 7.378, 8.577, 17.318], ["Cu", 1.016, 9.826, 17.954], ["Al", 1.776, 2.514, 17.955], ["Al", 1.794, 7.39, 17.967], ["Cu", 1.017, 4.956, 17.971], ["Al", 4.496, 7.402, 17.96], ["Cu", 5.262, 4.959, 17.975], ["Al", 4.476, 12.271, 17.974], ["Cu", 5.259, 9.842, 17.978], ["Al", 7.382, 6.219, 18.632], ["Al", 7.383, 11.098, 18.636], ["Al", 3.132, 9.756, 19.387], ["Al", 3.134, 4.875, 19.387], ["Cu", 5.256, 11.01, 20.058], ["Al", 6.034, 8.571, 20.064], ["Cu", 5.256, 6.136, 20.053], ["Al", 6.028, 3.697, 20.065], ["Cu", 1.009, 1.254, 20.049], ["Al", 0.242, 8.568, 20.056], ["Cu", 1.013, 6.132, 20.057], ["Al", 0.242, 3.692, 20.058], ["Al", 3.133, 7.383, 20.737], ["Al", 3.131, 2.504, 20.739]], "upper_crystal": {"fills_the_heights_above_A": 21.096, "vectors_A": [[0.0, -4.8752, 0.0], [8.4873, 0.0, 0.0], [-4.2436, 1.1814, 2.089]], "atoms_A": [["Cu", 5.255, 9.82, 17.962], ["Cu", 5.255, 11.002, 20.051], ["Al", 7.377, 6.206, 18.628], ["Al", 3.133, 9.74, 19.386], ["Al", 4.485, 7.383, 17.962], ["Al", 6.025, 8.564, 20.051]]}}, "notes_on_the_results": {"doubts": ["Its disturbed atoms lie in separate layers, or spread over more than 9 Å, so it may include a fault beside the named boundary, and its values are those of the whole.", "Few or none of the search's random starts led straight to this form, so a lower one may well exist."]}, "run_times": ["r²SCAN relaxation between two leads, in our DFT code (179 atoms): 13 s on one H200.", "r²SCAN relaxation of a bicrystal and its third vector, in our DFT code, 2 runs (138 atoms): 52 to 86 s each on 32 vCPUs (AMD EPYC, Intel Xeon).", "r²SCAN relaxation between two leads, in our DFT code (179 atoms): 87 s on 32 vCPUs (AMD EPYC).", "r²SCAN transmission in our DFT code, 2 runs (275 atoms): 4,786 to 11,443 s each on 32 vCPUs (AMD EPYC, Intel Xeon).", "PBEsol transmission in our DFT code (275 atoms): 4,607 s on 32 vCPUs (AMD EPYC).", "LAK transmission in our DFT code (275 atoms): 17,775 s on 32 vCPUs (AMD EPYC).", "PBEsol transmission in our DFT code (275 atoms): 301 s on one H100.", "LAK transmission in our DFT code (275 atoms): 427 s on one H100."]}